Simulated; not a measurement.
{"film": "amorphous Zr₂Al₂O₇", "gas": "H₂", "bond": "Zr–O", "reaction": "Zr–O + H₂ → Zr–H + H–O", "method": "Plane-wave PAW DFT in VASP 6.6.1, at Γ, in fixed periodic cells with one molecule and no spin. The learned potential PET-MAD, with D3(BJ), proposed paths from each bond's roomiest sides, chose the bonds that DFT repeats, and chose the optimiser's steps. r²SCAN+rVV10 converged every minimum and saddle on its own forces at 400 eV, and relaxed down both sides of each saddle. Vibrations, and the energies that an outcome or a doubt quotes, are also at those settings. The other energies are single points at those structures, at 600 eV and with harder PAW datasets for most non-metals, in r²SCAN+rVV10, r²SCAN, rev-vdW-DF2 and PBE0-D3(BJ), of which the last three may prefer other structures. The top and the products were also tried as a triplet and with opposed spins, in r²SCAN+rVV10.", "cells": "The film is modelled by 6 periodic cells, with no surface, which were chosen from 8 for a low energy and a wide gap. First the learned potential PET-MAD-S 1.6 quenched them from the melt at a median of about 60 K/ps, with springs to keep hot anions from pairing. r²SCAN, in an earlier build of our DFT code, then aged each by keeping whichever of over 100 local disturbances lowered it, and r²SCAN+rVV10 relaxed it to zero stress. This record uses 3 of them, with their atoms relaxed again in VASP.", "atoms_in_a_cell": {"Al": 20, "O": 70, "Zr": 20}, "check_against_measurements": "These reactions missed our check against the literature, which is thin, and covers only H₂O and H₂ at Si–O, Ge–O, Si–Si and Si–N. With zero-point energies, r²SCAN+rVV10's lowest energies of reaction were 0.5 to 1.6 eV under four measured enthalpies, in silica, a sodium silicate and amorphous silicon, with one sign right. That mean error of 1.1 eV, or 530% of their size, misses both our first mark of 35% and the looser 0.3 eV that replaced it. Looking afterwards, we found each measured value between our lowest and typical ones, so these quickly made cells' most strained bonds are probably weaker than those that such measurements see. Only two of three measured orders were right, as H₂ came out harder to free from silicon than from its nitride. Two barriers met their mark of 25% on average, which says little: H₂'s release from silicon was 36% too high, and SiO₂'s typical barrier for H₂O matched a value that a model only extrapolates from the growth of cracks.", "known_errors": "In 14 such reactions of small molecules, all four functionals put the top too low against CCSD(T), by 0.16 to 0.23 eV on average (12 to 18%). So their agreement doesn't bound the error, and a rate may be 10³ to 10⁴ times too high at 25 °C, though tunnelling would raise the true one. Their energies of reaction were 0.03 to 0.05 eV off (4 to 8%). At 26 bonds in films, none of them a sulphide or selenide, our second DFT code agreed in r²SCAN+rVV10 to about 0.01 eV (1 to 2%). So did a 2×2×2 mesh, but for In₂O₃ and silicon's Si–Si, where it was 0.05 to 0.08 eV higher (3 to 13%). The search can miss the molecule's lowest pose near a bond, which leaves a barrier too low. The rest is by the learned potential. In a cell twice as wide, tops moved by 0.05 eV on average (3%) and products by 0.08 eV (13%), mostly down. The choice of random bonds leaves a typical value unsure by about 0.2 eV (11% of a top, and 27% of an energy of reaction), and a lowest value depends on these cells' few most strained bonds. The search is less sure in a film with a metal. In three of six such cases, twice the effort found a top or products 0.3 to 0.4 eV lower (about half the lowest values' mean size). It moved medians by up to 0.4 eV (45% of their mean size) for H₂O, and by up to 1.9 eV (160%) for HBr in Al₂O₃, so a large molecule's typical values in a dense film mean little.", "definitions": "The molecule H–Y splits across one of the film's bonds M–X, to give M–Y and X–H. Here M is Zr, X is O, and Y is the molecule's other H. At a metal, Y usually ends among several cations, of which M is only one and needn't be the nearest, so a film's different bonds can give much the same products. Energies over the free gas include the strain of making room in a cell of fixed volume, which a surface would spare, and which can outweigh the bonds' own energies in a dense film or for a large molecule. The molecule reacts alone, inside the film. A second molecule, a surface, a charge or a radical can lower the barrier greatly. Other reactions, as where H goes to an atom that isn't bonded to M, weren't searched, and may be easier or end lower. These products too may lie lower once they have moved further apart. The top is the path's highest saddle, and the barrier counts from the lowest minimum found before it, which is usually the intact molecule near the bond or bound to M. Its way through the film to that minimum isn't included, and may be the slower step. The potential also proposed other forms of the molecule and of the products near the path's two ends, and the ways between those and the path weren't followed. The energy of reaction is that of the products' lowest form found. Where the film relaxed lower once the gas was taken away, energies count from that. Rates are for one bond, by harmonic transition-state theory, with no tunnelling or back reaction. Only the molecule, M, X and X's own H vibrate, none more softly than 60 cm⁻¹. A prefactor goes with the barrier as given, and so holds the zero-point term. The rate at 1 bar is the rate once there times the chance that a molecule is there, in equilibrium with an ideal gas, and free energies have each gas at 1 bar. The film needn't last at these temperatures.", "search": "The cells have 402 such bonds. The potential searched 24 at random, and 24 more whose tops or products were their cell's lowest in a quicker look at the rest. At the random ones it found a saddle at 18, products that didn't last at 5 and no path at 1. Those counts aren't DFT's.", "summary_eV": {"the lowest top over the free gas": {"r²SCAN+rVV10": 1.02, "r²SCAN": 1.15, "rev-vdW-DF2": 1.11, "PBE0-D3(BJ)": 0.92}, "the barrier at the bond with the lowest top": {"r²SCAN+rVV10": 0.39, "r²SCAN": 0.4, "rev-vdW-DF2": 0.39, "PBE0-D3(BJ)": 0.39}, "the lowest energy of reaction": {"r²SCAN+rVV10": 0.53, "r²SCAN": 0.66, "rev-vdW-DF2": 0.62, "PBE0-D3(BJ)": 0.4, "note": "M and X stay bonded."}, "a typical top over the free gas": {"r²SCAN+rVV10": 2.38, "r²SCAN": 2.49, "rev-vdW-DF2": 2.44, "PBE0-D3(BJ)": 2.21, "note": "It's over 3 bonds. M and X stay bonded at 3 of them. A doubt at one of them: The path's own end is only 0.06 eV under its top, so the way on to the products' lowest form may pass higher."}, "a typical barrier": {"note": "None is given at a metal, where it would mostly measure dragging a bound molecule from another cation to a crowded bond."}, "a typical energy of reaction": {"r²SCAN+rVV10": 1.81, "r²SCAN": 1.93, "rev-vdW-DF2": 1.9, "PBE0-D3(BJ)": 1.61, "note": "It's over 3 bonds. M and X stay bonded at 3 of them."}}, "methods_agree_on": {"the sign of the lowest energy of reaction": true, "the sign of a typical energy of reaction": true, "the order of the bonds' tops": true, "the order of their energies of reaction": true}, "bonds": [{"cell": 1, "atoms_M_and_X": [103, 31], "chosen_for": "a low top", "outcome": "The path has one saddle. With the rest of the film held, the reacting atoms have no unstable vibration at the top, so their softest stands in for it, and any rate is rougher. M and X stay bonded in the products.", "over_the_free_gas_and_the_bare_film_eV": {"before the top": {"r²SCAN+rVV10": 0.36, "r²SCAN": 0.49, "rev-vdW-DF2": 0.46, "PBE0-D3(BJ)": 0.27}, "top": {"r²SCAN+rVV10": 1.15, "r²SCAN": 1.3, "rev-vdW-DF2": 1.2, "PBE0-D3(BJ)": 1.09}, "products": {"r²SCAN+rVV10": 1.11, "r²SCAN": 1.27, "rev-vdW-DF2": 1.13, "PBE0-D3(BJ)": 1.05}}, "barrier_eV": {"r²SCAN+rVV10": 0.78, "r²SCAN": 0.81, "rev-vdW-DF2": 0.74, "PBE0-D3(BJ)": 0.82}, "r²SCAN+rVV10": {"zero-point_energies_to_add_eV": {"before the top": 0.2, "top": 0.12, "products": 0.21}, "bare_film": {"M's_neighbours_Å": "O 2.00, O 2.10, O 2.10, O 2.11, O 2.12, O 2.15", "X's_neighbours_Å": "Al 1.75, Al 1.77, Zr 2.12", "angles_at_X_from_M_degrees": [108, 130], "distances_Å": {"M–X": 2.12}, "Bader_charges": {"M": 2.66, "X": -1.56}, "gap_at_Γ_eV": {"r²SCAN+rVV10": 4.29, "PBE0-D3(BJ)": 6.2}}, "before the top": {"distances_Å": {"M–X": 2.12, "M–Y": 2.44, "Y–H": 0.76, "X–H": 2.3}, "Bader_charges": {"M": 2.66, "X": -1.56, "Y": 0.0, "H": -0.03}, "Y's_neighbours_Å": "H 0.76", "gap_at_Γ_eV": {"r²SCAN+rVV10": 4.28, "PBE0-D3(BJ)": 6.19}}, "top": {"distances_Å": {"M–X": 2.27, "M–Y": 2.25, "Y–H": 1.18, "X–H": 1.11}, "Bader_charges": {"M": 2.63, "X": -1.48, "Y": -0.54, "H": 0.5}, "gap_at_Γ_eV": {"r²SCAN+rVV10": 4.24, "PBE0-D3(BJ)": 6.03}}, "products": {"distances_Å": {"M–X": 2.28, "M–Y": 2.27, "Y–H": 1.56, "X–H": 1.0}, "Bader_charges": {"M": 2.63, "X": -1.48, "Y": -0.6, "H": 0.61}, "Y's_neighbours_Å": "Zr 2.23, Zr 2.27", "other_bonds_changed": {"made": {"Al–O": 1}}, "gap_at_Γ_eV": {"r²SCAN+rVV10": 4.09, "PBE0-D3(BJ)": 5.85}}, "atoms_about_M_at_the_top_Å": "Zr(M) 0.00 0.00 0.00; O 0.69 1.46 -1.24; O 1.84 -0.66 -0.65; O 0.56 -0.44 1.94; O -0.66 1.69 1.04; O -0.74 -1.62 -1.21; H(H) -2.18 0.20 -0.27; H(Y) -2.09 -0.39 0.75; O(X) -1.81 0.56 -1.26; O -1.08 -2.54 1.47; Al -2.07 -0.90 -2.38; Zr -2.21 -2.96 -0.22; Al -2.31 2.13 -1.97; O -1.53 3.33 -0.85; O -1.71 -0.10 3.43; O -0.83 2.18 -3.11; O -3.56 -1.30 -1.34; Zr -3.52 -0.07 2.62; O -4.43 0.27 0.83; O -4.05 1.57 -1.73; Al -4.65 0.14 -0.92; O -2.79 -0.13 -3.84", "rates": {"25 °C": {"log10_prefactor_per_s": 14.0, "log10_rate_once_there_per_s": 0.7, "log10_rate_at_1_bar_per_s": -14.0, "its_range_over_the_methods": [-16.4, -12.9], "free_energy_of_reaction_eV": 1.63}, "400 °C": {"log10_prefactor_per_s": 13.2, "log10_rate_once_there_per_s": 7.4, "log10_rate_at_1_bar_per_s": -2.7, "its_range_over_the_methods": [-3.8, -2.3], "free_energy_of_reaction_eV": 2.14}, "900 °C": {"log10_prefactor_per_s": 13.0, "log10_rate_once_there_per_s": 9.6, "log10_rate_at_1_bar_per_s": 1.1, "its_range_over_the_methods": [0.4, 1.3], "free_energy_of_reaction_eV": 2.82}}}}, {"cell": 1, "atoms_M_and_X": [104, 46], "chosen_for": "low products", "outcome": "The path has one saddle. The molecule rests on another atom than M, and the barrier includes its move from there, where it may split more easily. M and X stay bonded in the products.", "over_the_free_gas_and_the_bare_film_eV": {"before the top": {"r²SCAN+rVV10": 0.62, "r²SCAN": 0.75, "rev-vdW-DF2": 0.72, "PBE0-D3(BJ)": 0.53}, "top": {"r²SCAN+rVV10": 1.21, "r²SCAN": 1.35, "rev-vdW-DF2": 1.28, "PBE0-D3(BJ)": 1.16}, "products": {"r²SCAN+rVV10": 0.53, "r²SCAN": 0.66, "rev-vdW-DF2": 0.62, "PBE0-D3(BJ)": 0.4}}, "barrier_eV": {"r²SCAN+rVV10": 0.59, "r²SCAN": 0.6, "rev-vdW-DF2": 0.56, "PBE0-D3(BJ)": 0.63}, "r²SCAN+rVV10": {"zero-point_energies_to_add_eV": {"before the top": 0.2, "top": 0.11, "products": 0.25}, "top's_imaginary_wavenumber_with_the_rest_of_the_film_held_per_cm": 930, "bare_film": {"M's_neighbours_Å": "O 1.97, O 2.00, O 2.03, O 2.09, O 2.11, O 2.49", "X's_neighbours_Å": "Zr 2.00, Zr 2.06, Zr 2.14", "angles_at_X_from_M_degrees": [103, 126], "distances_Å": {"M–X": 2.0}, "Bader_charges": {"M": 2.61, "X": -1.29}, "gap_at_Γ_eV": {"r²SCAN+rVV10": 4.29, "PBE0-D3(BJ)": 6.2}}, "before the top": {"distances_Å": {"M–X": 2.01, "M–Y": 2.92, "Y–H": 0.76, "X–H": 2.38}, "Bader_charges": {"M": 2.61, "X": -1.3, "Y": -0.02, "H": 0.0}, "Y's_neighbours_Å": "H 0.76, Zr 2.27", "other_bonds_changed": {"made": {"O–Zr": 1}, "parted": {"O–Zr": 1}}, "gap_at_Γ_eV": {"r²SCAN+rVV10": 4.39, "PBE0-D3(BJ)": 6.32}}, "top": {"distances_Å": {"M–X": 2.12, "M–Y": 2.15, "Y–H": 1.02, "X–H": 1.24}, "Bader_charges": {"M": 2.59, "X": -1.28, "Y": -0.46, "H": 0.42}, "other_bonds_changed": {"made": {"O–Zr": 1}}, "gap_at_Γ_eV": {"r²SCAN+rVV10": 4.29, "PBE0-D3(BJ)": 6.08}}, "products": {"distances_Å": {"M–X": 2.14, "M–Y": 2.01, "Y–H": 2.07, "X–H": 1.01}, "Bader_charges": {"M": 2.57, "X": -1.36, "Y": -0.56, "H": 0.66}, "Y's_neighbours_Å": "Zr 2.01, Zr 2.04", "other_bonds_changed": {"made": {"O–Zr": 1, "Zr–H(Y)": 1}, "parted": {"O–Zr(M)": 1}}, "gap_at_Γ_eV": {"r²SCAN+rVV10": 4.13, "PBE0-D3(BJ)": 5.9}}, "atoms_about_M_at_the_top_Å": "Zr(M) 0.00 0.00 0.00; O 0.06 0.14 1.98; O -1.91 0.54 0.48; O -0.62 -1.45 -1.33; O 0.62 2.01 0.10; H(H) 1.78 -1.11 0.28; O(X) 2.07 -0.14 -0.44; H(Y) 1.09 -1.69 0.74; O -0.93 1.77 -1.89; O -1.33 -2.20 1.54; Zr 2.75 1.79 0.15; Al 0.38 -3.00 -1.29; O 1.38 0.28 -3.17; O 2.21 -2.44 -1.64; Zr 0.33 -2.51 2.85; Zr 2.97 -0.69 -2.36; O 2.14 -1.18 3.20; O 3.37 1.58 -1.85; O 1.25 -3.98 0.02; O 4.25 0.44 0.83; O 3.66 -2.25 0.90; Al 3.05 -3.62 -0.45; Al 3.29 -2.40 2.61", "rates": {"25 °C": {"log10_prefactor_per_s": 14.2, "log10_rate_once_there_per_s": 4.3, "log10_rate_at_1_bar_per_s": -14.8, "its_range_over_the_methods": [-17.1, -13.9], "free_energy_of_reaction_eV": 1.08}, "400 °C": {"log10_prefactor_per_s": 13.5, "log10_rate_once_there_per_s": 9.1, "log10_rate_at_1_bar_per_s": -3.0, "its_range_over_the_methods": [-4.0, -2.6], "free_energy_of_reaction_eV": 1.6}, "900 °C": {"log10_prefactor_per_s": 13.2, "log10_rate_once_there_per_s": 10.7, "log10_rate_at_1_bar_per_s": 1.0, "its_range_over_the_methods": [0.4, 1.2], "free_energy_of_reaction_eV": 2.31}}}}, {"cell": 1, "atoms_M_and_X": [107, 55], "chosen_for": "a low top", "outcome": "The path has one saddle.", "over_the_free_gas_and_the_bare_film_eV": {"before the top": {"r²SCAN+rVV10": 0.62, "r²SCAN": 0.75, "rev-vdW-DF2": 0.72, "PBE0-D3(BJ)": 0.53}, "top": {"r²SCAN+rVV10": 1.02, "r²SCAN": 1.15, "rev-vdW-DF2": 1.11, "PBE0-D3(BJ)": 0.92}, "products": {"r²SCAN+rVV10": 0.66, "r²SCAN": 0.8, "rev-vdW-DF2": 0.67, "PBE0-D3(BJ)": 0.59}}, "barrier_eV": {"r²SCAN+rVV10": 0.39, "r²SCAN": 0.4, "rev-vdW-DF2": 0.39, "PBE0-D3(BJ)": 0.39}, "r²SCAN+rVV10": {"zero-point_energies_to_add_eV": {"before the top": 0.2, "top": 0.13, "products": 0.24}, "top's_imaginary_wavenumber_with_the_rest_of_the_film_held_per_cm": 514, "bare_film": {"M's_neighbours_Å": "O 2.10, O 2.11, O 2.14, O 2.17, O 2.23, O 2.25, O 2.35", "X's_neighbours_Å": "Zr 1.97, Zr 2.22, Zr 2.23", "angles_at_X_from_M_degrees": [87, 146], "distances_Å": {"M–X": 2.23}, "Bader_charges": {"M": 2.64, "X": -1.28}, "gap_at_Γ_eV": {"r²SCAN+rVV10": 4.29, "PBE0-D3(BJ)": 6.2}}, "before the top": {"distances_Å": {"M–X": 3.01, "M–Y": 2.27, "Y–H": 0.76, "X–H": 2.11}, "Bader_charges": {"M": 2.62, "X": -1.29, "Y": -0.02, "H": -0.01}, "Y's_neighbours_Å": "H 0.76, Zr 2.27", "other_bonds_changed": {"made": {"O(X)–Zr": 1}}, "gap_at_Γ_eV": {"r²SCAN+rVV10": 4.39, "PBE0-D3(BJ)": 6.32}}, "top": {"distances_Å": {"M–X": 3.02, "M–Y": 1.99, "Y–H": 1.0, "X–H": 1.21}, "Bader_charges": {"M": 2.56, "X": -1.27, "Y": -0.43, "H": 0.41}, "other_bonds_changed": {"made": {"O(X)–Zr": 1}}, "gap_at_Γ_eV": {"r²SCAN+rVV10": 4.01, "PBE0-D3(BJ)": 5.77}}, "products": {"distances_Å": {"M–X": 2.89, "M–Y": 2.11, "Y–H": 2.17, "X–H": 1.01}, "Bader_charges": {"M": 2.56, "X": -1.35, "Y": -0.56, "H": 0.64}, "Y's_neighbours_Å": "Zr 2.03, Zr 2.11", "other_bonds_changed": {"made": {"Al–O": 1, "O(X)–Zr": 1, "Zr–H(Y)": 1}, "parted": {"O–Zr": 1}}, "gap_at_Γ_eV": {"r²SCAN+rVV10": 4.09, "PBE0-D3(BJ)": 5.84}}, "atoms_about_M_at_the_top_Å": "Zr(M) 0.00 0.00 0.00; H(Y) 0.85 0.83 -1.59; O -0.42 -1.99 -0.07; O -0.99 1.53 1.05; O 1.87 -1.04 -0.13; O -1.64 0.34 -1.34; O 0.51 -0.33 2.14; H(H) 0.52 1.74 -1.36; O 1.90 1.51 0.49; Al 2.97 0.29 -0.28; O(X) -0.15 2.75 -1.25; Zr -2.24 2.21 -0.63; O 0.97 -1.29 -2.88; O 3.39 0.40 -1.98; Al 0.11 -0.35 -4.22; Zr -0.27 2.91 -3.38; O -1.77 4.15 0.24; O 1.70 2.60 -3.43; O -2.15 3.24 -2.52; O 1.95 4.36 -0.70; Zr -0.05 5.05 -0.52; O 0.38 4.83 -2.82", "rates": {"25 °C": {"log10_prefactor_per_s": 13.8, "log10_rate_once_there_per_s": 7.2, "log10_rate_at_1_bar_per_s": -12.0, "its_range_over_the_methods": [-14.2, -10.3], "free_energy_of_reaction_eV": 1.21}, "400 °C": {"log10_prefactor_per_s": 13.3, "log10_rate_once_there_per_s": 10.3, "log10_rate_at_1_bar_per_s": -1.8, "its_range_over_the_methods": [-2.8, -1.1], "free_energy_of_reaction_eV": 1.74}, "900 °C": {"log10_prefactor_per_s": 13.0, "log10_rate_once_there_per_s": 11.3, "log10_rate_at_1_bar_per_s": 1.6, "its_range_over_the_methods": [1.1, 2.0], "free_energy_of_reaction_eV": 2.46}}}}, {"cell": 1, "atoms_M_and_X": [109, 89], "chosen_for": "being typical", "outcome": "The path has one saddle. The molecule rests on another atom than M, and the barrier includes its move from there, where it may split more easily. With the rest of the film held, the reacting atoms have no unstable vibration at the top, so their softest stands in for it, and any rate is rougher. The products' lowest form is 0.33 eV under the path's own end. M and X stay bonded in the products.", "over_the_free_gas_and_the_bare_film_eV": {"before the top": {"r²SCAN+rVV10": 1.08, "r²SCAN": 1.2, "rev-vdW-DF2": 1.14, "PBE0-D3(BJ)": 0.94}, "top": {"r²SCAN+rVV10": 2.42, "r²SCAN": 2.52, "rev-vdW-DF2": 2.51, "PBE0-D3(BJ)": 2.23}, "products": {"r²SCAN+rVV10": 2.01, "r²SCAN": 2.14, "rev-vdW-DF2": 2.09, "PBE0-D3(BJ)": 1.84}}, "barrier_eV": {"r²SCAN+rVV10": 1.34, "r²SCAN": 1.32, "rev-vdW-DF2": 1.36, "PBE0-D3(BJ)": 1.28}, "r²SCAN+rVV10": {"zero-point_energies_to_add_eV": {"before the top": 0.21, "top": 0.22, "products": 0.27}, "bare_film": {"M's_neighbours_Å": "O 2.03, O 2.10, O 2.13, O 2.16, O 2.19, O 2.21, O 2.32", "X's_neighbours_Å": "Al 1.79, Al 1.84, Zr 2.21", "angles_at_X_from_M_degrees": [97, 139], "distances_Å": {"M–X": 2.21}, "Bader_charges": {"M": 2.68, "X": -1.58}, "gap_at_Γ_eV": {"r²SCAN+rVV10": 4.29, "PBE0-D3(BJ)": 6.2}}, "before the top": {"distances_Å": {"M–X": 2.22, "M–Y": 3.18, "Y–H": 0.75, "X–H": 2.59}, "Bader_charges": {"M": 2.68, "X": -1.57, "Y": -0.06, "H": 0.0}, "Y's_neighbours_Å": "H 0.75, Al 1.95", "gap_at_Γ_eV": {"r²SCAN+rVV10": 4.34, "PBE0-D3(BJ)": 6.25}}, "top": {"distances_Å": {"M–X": 3.13, "M–Y": 1.87, "Y–H": 1.01, "X–H": 1.1}, "Bader_charges": {"M": 2.56, "X": -1.51, "Y": -0.48, "H": 0.48}, "gap_at_Γ_eV": {"r²SCAN+rVV10": 3.82, "PBE0-D3(BJ)": 5.58}}, "products": {"distances_Å": {"M–X": 2.35, "M–Y": 1.97, "Y–H": 3.42, "X–H": 0.98}, "Bader_charges": {"M": 2.6, "X": -1.48, "Y": -0.59, "H": 0.62}, "Y's_neighbours_Å": "Zr 1.97, Zr 2.02, Zr 2.21", "other_bonds_changed": {"made": {"O–Zr": 1, "Zr–H(Y)": 2}, "parted": {"O–Zr(M)": 1}}, "gap_at_Γ_eV": {"r²SCAN+rVV10": 3.9, "PBE0-D3(BJ)": 5.76}}, "atoms_about_M_at_the_top_Å": "Zr(M) 0.00 0.00 0.00; H(Y) 0.47 1.76 0.43; O 0.33 -1.82 0.76; O -1.12 -0.38 -1.64; O -1.26 -0.03 1.68; O 1.14 1.06 -1.47; O 2.20 -0.11 0.51; H(H) 0.63 1.65 1.43; O -1.89 1.63 -0.21; Al 2.74 1.39 -0.51; O(X) 0.70 1.71 2.53; Al -0.36 0.45 3.32; Zr -1.29 3.53 0.09; O 0.47 3.81 0.92; O 2.29 -0.36 3.30; O 2.65 3.23 -0.80; Al 0.70 3.51 2.74; O 0.37 1.08 4.86; Zr 2.47 1.19 4.73; O -0.54 3.68 4.01; O 1.96 3.22 4.16", "rates": {"25 °C": {"log10_prefactor_per_s": 12.4, "log10_rate_once_there_per_s": -10.2, "log10_rate_at_1_bar_per_s": -37.2, "its_range_over_the_methods": [-39.0, -34.0], "free_energy_of_reaction_eV": 2.59}, "400 °C": {"log10_prefactor_per_s": 12.4, "log10_rate_once_there_per_s": 2.4, "log10_rate_at_1_bar_per_s": -13.2, "its_range_over_the_methods": [-14.0, -11.8], "free_energy_of_reaction_eV": 3.11}, "900 °C": {"log10_prefactor_per_s": 12.3, "log10_rate_once_there_per_s": 6.5, "log10_rate_at_1_bar_per_s": -5.1, "its_range_over_the_methods": [-5.6, -4.3], "free_energy_of_reaction_eV": 3.8}}}, "doubts": ["Some of these results are doubtful; see the notes after them."], "notes_on_the_results": {"doubts": ["The path's own end is only 0.06 eV under its top, so the way on to the products' lowest form may pass higher."]}}, {"cell": 2, "atoms_M_and_X": [106, 34], "chosen_for": "being typical", "outcome": "The path has one saddle. The barrier counts from another minimum of the molecule's, which lies 1.02 eV under the path's start. M and X stay bonded in the products.", "over_the_free_gas_and_the_bare_film_eV": {"before the top": {"r²SCAN+rVV10": 0.85, "r²SCAN": 0.96, "rev-vdW-DF2": 0.97, "PBE0-D3(BJ)": 0.71}, "top": {"r²SCAN+rVV10": 2.44, "r²SCAN": 2.54, "rev-vdW-DF2": 2.52, "PBE0-D3(BJ)": 2.24}, "products": {"r²SCAN+rVV10": 1.64, "r²SCAN": 1.72, "rev-vdW-DF2": 1.76, "PBE0-D3(BJ)": 1.33}}, "barrier_eV": {"r²SCAN+rVV10": 1.59, "r²SCAN": 1.58, "rev-vdW-DF2": 1.55, "PBE0-D3(BJ)": 1.54}, "r²SCAN+rVV10": {"zero-point_energies_to_add_eV": {"before the top": 0.2, "top": 0.18, "products": 0.26}, "top's_imaginary_wavenumber_with_the_rest_of_the_film_held_per_cm": 223, "bare_film": {"M's_neighbours_Å": "O 2.07, O 2.12, O 2.12, O 2.16, O 2.17, O 2.18", "X's_neighbours_Å": "Al 1.80, Zr 2.11, Zr 2.16", "angles_at_X_from_M_degrees": [117, 125], "distances_Å": {"M–X": 2.16}, "Bader_charges": {"M": 2.7, "X": -1.48}, "gap_at_Γ_eV": {"r²SCAN+rVV10": 4.17, "PBE0-D3(BJ)": 6.1}}, "before the top": {"distances_Å": {"M–X": 2.17, "M–Y": 2.3, "Y–H": 0.75, "X–H": 3.31}, "Bader_charges": {"M": 2.69, "X": -1.49, "Y": 0.02, "H": -0.02}, "Y's_neighbours_Å": "H 0.75, Zr 2.30", "gap_at_Γ_eV": {"r²SCAN+rVV10": 4.15, "PBE0-D3(BJ)": 6.08}}, "top": {"distances_Å": {"M–X": 2.34, "M–Y": 2.68, "Y–H": 1.0, "X–H": 1.15}, "Bader_charges": {"M": 2.69, "X": -1.42, "Y": -0.43, "H": 0.41}, "other_bonds_changed": {"made": {"Al–O": 1, "Zr–H(Y)": 1}}, "gap_at_Γ_eV": {"r²SCAN+rVV10": 3.91, "PBE0-D3(BJ)": 5.71}}, "products": {"distances_Å": {"M–X": 2.41, "M–Y": 1.92, "Y–H": 2.75, "X–H": 1.0}, "Bader_charges": {"M": 2.62, "X": -1.42, "Y": -0.54, "H": 0.61}, "Y's_neighbours_Å": "Zr 1.86, Zr 1.92", "other_bonds_changed": {"made": {"Al–O": 2, "Zr–H(Y)": 1}, "parted": {"Al–O": 1}}, "gap_at_Γ_eV": {"r²SCAN+rVV10": 4.09, "PBE0-D3(BJ)": 5.96}}, "atoms_about_M_at_the_top_Å": "Zr(M) 0.00 0.00 0.00; O 1.87 0.36 -0.81; O -0.97 -1.24 -1.39; O -0.15 2.07 0.44; O 1.02 -1.20 1.44; O -0.45 1.20 -1.75; O(X) -2.19 -0.16 0.80; H(H) -1.57 -0.62 1.66; H(Y) -1.03 -1.35 2.07; Al 1.31 1.77 -1.86; O -0.43 -3.36 0.63; O -1.09 1.79 2.86; Al 0.47 -2.85 2.07; O -3.11 2.01 -0.32; Zr -2.47 -2.47 1.45; Al -3.62 0.91 0.97; O -0.57 -0.63 4.10; O -0.92 -3.18 3.20; Zr -2.23 0.79 3.98; O -2.98 -1.54 3.44; O -3.85 1.31 2.63; O -4.93 0.21 -0.03; O -4.45 -1.80 1.59", "rates": {"25 °C": {"log10_prefactor_per_s": 12.8, "log10_rate_once_there_per_s": -14.1, "log10_rate_at_1_bar_per_s": -36.8, "its_range_over_the_methods": [-38.5, -33.4], "free_energy_of_reaction_eV": 2.2}, "400 °C": {"log10_prefactor_per_s": 12.6, "log10_rate_once_there_per_s": 0.7, "log10_rate_at_1_bar_per_s": -12.8, "its_range_over_the_methods": [-13.6, -11.3], "free_energy_of_reaction_eV": 2.7}, "900 °C": {"log10_prefactor_per_s": 12.4, "log10_rate_once_there_per_s": 5.6, "log10_rate_at_1_bar_per_s": -4.7, "its_range_over_the_methods": [-5.1, -3.9], "free_energy_of_reaction_eV": 3.38}}}}, {"cell": 3, "atoms_M_and_X": [102, 83], "chosen_for": "being typical", "outcome": "The path has one saddle. With the rest of the film held, the reacting atoms have no unstable vibration at the top, so their softest stands in for it, and any rate is rougher. M and X stay bonded in the products.", "over_the_free_gas_and_the_bare_film_eV": {"before the top": {"r²SCAN+rVV10": 0.54, "r²SCAN": 0.66, "rev-vdW-DF2": 0.6, "PBE0-D3(BJ)": 0.44}, "top": {"r²SCAN+rVV10": 2.27, "r²SCAN": 2.4, "rev-vdW-DF2": 2.31, "PBE0-D3(BJ)": 2.16}, "products": {"r²SCAN+rVV10": 1.79, "r²SCAN": 1.92, "rev-vdW-DF2": 1.84, "PBE0-D3(BJ)": 1.65}}, "barrier_eV": {"r²SCAN+rVV10": 1.74, "r²SCAN": 1.74, "rev-vdW-DF2": 1.71, "PBE0-D3(BJ)": 1.72}, "r²SCAN+rVV10": {"zero-point_energies_to_add_eV": {"before the top": 0.19, "top": 0.18, "products": 0.24}, "bare_film": {"M's_neighbours_Å": "O 2.03, O 2.09, O 2.09, O 2.15, O 2.17, O 2.17, O 2.50", "X's_neighbours_Å": "Al 1.81, Zr 2.00, Zr 2.17", "angles_at_X_from_M_degrees": [97, 107], "distances_Å": {"M–X": 2.17}, "Bader_charges": {"M": 2.66, "X": -1.42}, "gap_at_Γ_eV": {"r²SCAN+rVV10": 3.92, "PBE0-D3(BJ)": 5.81}}, "before the top": {"distances_Å": {"M–X": 2.18, "M–Y": 4.06, "Y–H": 0.75, "X–H": 2.13}, "Bader_charges": {"M": 2.66, "X": -1.42, "Y": 0.01, "H": -0.05}, "Y's_neighbours_Å": "H 0.75", "gap_at_Γ_eV": {"r²SCAN+rVV10": 3.92, "PBE0-D3(BJ)": 5.82}}, "top": {"distances_Å": {"M–X": 2.43, "M–Y": 2.06, "Y–H": 1.22, "X–H": 1.06}, "Bader_charges": {"M": 2.61, "X": -1.41, "Y": -0.56, "H": 0.56}, "other_bonds_changed": {"made": {"Zr–H(Y)": 1}}, "gap_at_Γ_eV": {"r²SCAN+rVV10": 3.56, "PBE0-D3(BJ)": 5.29}}, "products": {"distances_Å": {"M–X": 2.5, "M–Y": 1.98, "Y–H": 2.43, "X–H": 0.98}, "Bader_charges": {"M": 2.58, "X": -1.42, "Y": -0.61, "H": 0.64}, "Y's_neighbours_Å": "Zr 1.98, Zr 2.00", "other_bonds_changed": {"made": {"Zr–H(Y)": 1}, "parted": {"O–Zr": 1}}, "gap_at_Γ_eV": {"r²SCAN+rVV10": 3.49, "PBE0-D3(BJ)": 5.34}}, "atoms_about_M_at_the_top_Å": "Zr(M) 0.00 0.00 0.00; O 1.34 -0.34 -1.42; H(Y) -0.05 1.62 -1.26; O 0.69 -1.60 1.20; O -1.12 -1.44 -1.06; O -1.44 -0.13 1.65; O -0.40 1.90 1.05; H(H) -1.26 1.53 -1.17; O 2.02 1.11 0.65; O(X) -2.08 1.05 -0.70; Al 2.78 0.37 -0.81; Al -2.25 1.84 0.98; Al 1.01 2.84 0.67; Zr -2.97 -0.58 -1.71; O 1.49 3.23 -0.98; Zr 1.26 2.19 -2.80; O -0.67 1.52 -3.44; O -4.14 -0.94 0.10; O -3.83 1.01 1.55; O -2.90 3.36 0.26", "rates": {"25 °C": {"log10_prefactor_per_s": 12.7, "log10_rate_once_there_per_s": -16.7, "log10_rate_at_1_bar_per_s": -34.1, "its_range_over_the_methods": [-36.2, -32.1], "free_energy_of_reaction_eV": 2.34}, "400 °C": {"log10_prefactor_per_s": 12.5, "log10_rate_once_there_per_s": -0.5, "log10_rate_at_1_bar_per_s": -11.8, "its_range_over_the_methods": [-12.7, -10.9], "free_energy_of_reaction_eV": 2.83}, "900 °C": {"log10_prefactor_per_s": 12.3, "log10_rate_once_there_per_s": 4.9, "log10_rate_at_1_bar_per_s": -4.2, "its_range_over_the_methods": [-4.8, -3.7], "free_energy_of_reaction_eV": 3.49}}}}, {"cell": 3, "atoms_M_and_X": [110, 75], "chosen_for": "a low top", "no_result": "r²SCAN+rVV10 gave no result here. The products fell back."}], "run_times": ["r²SCAN+rVV10 relaxation of the film alone, in VASP, 3 runs (110 atoms): 172 to 228 s each on 16 vCPUs (AMD EPYC, Intel Xeon).", "a search for the reaction's paths with the learned potential PET-MAD and D3(BJ), 3 runs (112 atoms): 6,257 to 8,509 s each on 8 vCPUs (AMD EPYC).", "r²SCAN+rVV10 search for the saddle and its two sides, in VASP, with the learned potential PET-MAD choosing the steps, 7 runs (112 atoms): 1,478 to 6,516 s each on 16 vCPUs (AMD EPYC, Intel Xeon).", "r²SCAN+rVV10 relaxation of the products, in VASP, with the learned potential PET-MAD choosing the steps, 7 runs (112 atoms): 164 to 595 s each on 16 vCPUs (AMD EPYC, Intel Xeon).", "single points in r²SCAN+rVV10, then rev-vdW-DF2, then r²SCAN, then PBE0-D3(BJ), in VASP, 22 runs (2 to 112 atoms): 162 to 4,509 s each on 16 vCPUs (AMD EPYC, Intel Xeon).", "r²SCAN+rVV10 vibrations of the reacting atoms, by finite differences, in VASP, 24 runs (110 to 112 atoms): 671 to 3,496 s each on 16 vCPUs (AMD EPYC, Intel Xeon).", "r²SCAN+rVV10 single points with no spin, opposed spins and as a triplet, in VASP, 12 runs (112 atoms): 497 to 1,154 s each on 16 vCPUs (AMD EPYC, Intel Xeon).", "r²SCAN+rVV10 relaxation of the film once the gas is taken out, in VASP, with the learned potential PET-MAD choosing the steps, 6 runs (110 atoms): 224 to 895 s each on 16 vCPUs (AMD EPYC).", "r²SCAN+rVV10 relaxation and vibrations of the free gas, in VASP (2 atoms): 198 s on 16 vCPUs (AMD EPYC)."]}